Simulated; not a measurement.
{"formula": "Ga7AlP8", "space_group": "F-43m", "property": "orbital make-up of the electronic states", "method": {"name": "r²SCAN, with Löwdin's projections of the states", "program": "our DFT code", "known_error": "In our tests on 61 crystals, our DFT code and VASP agreed within 0.05 eV on a centre and 1 point on a share nine times in ten, but another choice of orbitals often changes a share by 10 to 60% of itself, and typically moves a centre by 0.1 eV, or by 0.3 for an early metal's d and 0.7 for a metal's p."}, "notes": ["Our DFT code projects the states on free atoms' orbitals, made orthogonal by Löwdin's method, and our own script averages over energy, so counts and shares are approximate.", "A shell's centre is the mean energy of the middle 80% of its filled states, over all its element's atoms, and its marks are the means around their 10% and 90% points. Its count includes its share of the bonds, so a formally empty shell has one too.", "Energies are from the valence-band top, and states are counted down to −17 eV. A shell may have gaps between its marks, so its centre is a mean and needn't be a level. Weight in a distant band can pull a mark far out, and the centre too.", "The shares of the highest filled and the lowest empty state are means over any states that are degenerate with them. Those within 0.3 eV can differ, since a flatter band nearby can outweigh that state.", "The rest of the states lies in shells that aren't named, such as most elements' outer s, or in no orbital, as between the atoms.", "The remaining notes are on the crystal's structure and ground state.", "The gap in r²SCAN is typically 20 to 30% too narrow, by our tests."], "values": {"filled_shells": {"Ga 4s": {"electrons_per_atom": 1.0, "centre_eV": -7.14, "lower_mark_eV": -11.7, "upper_mark_eV": -3.6}, "Ga 4p": {"electrons_per_atom": 1.9, "centre_eV": null, "lower_mark_eV": null, "upper_mark_eV": -1.3}, "Al 3p": {"electrons_per_atom": 1.7, "centre_eV": null, "lower_mark_eV": null, "upper_mark_eV": -1.4}, "P 3p": {"electrons_per_atom": 3.8, "centre_eV": -2.98, "lower_mark_eV": -6.3, "upper_mark_eV": -1.0}}, "shares_within_0.3_eV_of_the_valence_band_top_percent": {"P 3p": 84, "Ga 4p": 12, "Al 3p": 1, "the rest": 3}, "shares_within_0.3_eV_of_the_conduction_band_bottom_percent": {"Ga 4p": 36, "Ga 4s": 15, "P 3p": 14, "Al 3p": 7, "the rest": 28}, "shares_of_the_highest_filled_state_percent": {"P 3p": 87, "Ga 4p": 10, "the rest": 3}, "shares_of_the_lowest_empty_state_percent": {"Ga 4p": 39, "Ga 4s": 14, "P 3p": 11, "Al 3p": 7, "the rest": 29}}, "structure": {"cell": {"a": 10.912}, "sites": [["Ga", "4a", 0, 0, 0], ["Ga", "24g", 0.0001, 0.25, 0.25], ["Al", "4b", 0.5, 0.5, 0.5], ["P", "16e", 0.375, 0.375, 0.375], ["P", "16e", 0.875, 0.875, 0.875]], "relaxed_in": "r²SCAN", "starting_structure": "an ordered model of a disordered alloy, made by putting other elements into a structure from the Materials Project or the Crystallography Open Database and relaxing it with the learned potential PET-OMat"}, "ground_state": {"method": "r²SCAN", "program": "our DFT code", "energy_above_hull_meV_per_atom": 2, "magnetic_order": "none"}, "notes_on_the_results": {"notes": ["Part of Ga 4p lies far down, among the s bands, which pull its lower mark down to −11.0 eV, and can pull its centre too, which comes out at −4.61 eV, so neither is given as a value.", "Part of Al 3p lies far down, among the s bands, which pull its lower mark down to −11.1 eV, and can pull its centre too, which comes out at −4.80 eV, so neither is given as a value."]}, "run_times": {"this_property": ["Our DFT code, r²SCAN single point with density of states (16 atoms, 4×4×4 k-mesh, 9×9×9 k-mesh for the density of states): 14 s on 16 vCPUs (AMD EPYC)."]}}